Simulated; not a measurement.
{"formula": "Cs2KSmCl6", "space_group": "Fm-3m", "property": "electric field gradients and quadrupole couplings", "method": {"name": "r²SCAN+rVV10", "program": "our DFT code", "known_error": "In our tests on 74 crystals, 83 quadrupole couplings of various elements lay typically 10% from the measured ones, and within 25% four times in five, though small ones can be far off."}, "notes": ["The gradients are for atoms at rest. Vzz is the tensor's principal value of largest size. A coupling is the size of eQVzz/h, for the isotope's tabulated quadrupole moment Q (Stone, IAEA, INDC(NDS)-0833, 2021).", "Any hyperfine field from the 4f moments of Sm is left out.", "The remaining notes are on the crystal's structure and ground state.", "A real form can lie above another if it is made at high pressure or temperature. DFT can also misrank two forms, as r²SCAN puts rutile above anatase, and hcp Co above bcc.", "Sm is calculated as trivalent, with its 4f electrons held in the core, so their moment and levels are left out. Its PAW file is pslibrary's, regenerated with an added f projector that was set by agreement with VASP.", "Sm's empty 4f level may really lie below the conduction band, and narrow the gap.", "The gap in r²SCAN+rVV10 is usually too narrow, unless a real 4f level lies inside it."], "structure": {"cell": {"a": 11.189}, "sites": [["Cs", "8c", 0.25, 0.25, 0.25], ["K", "4a", 0, 0, 0], ["Sm", "4b", 0.5, 0.5, 0.5], ["Cl", "24e", 0.2613, 0, 0]], "relaxed_in": "r²SCAN+rVV10", "starting_structure": "a calculated one from the Materials Project"}, "values": {"sites": {"Cs": {"Vzz_1e21_V_per_m2": 0.0}, "K": {"Vzz_1e21_V_per_m2": 0.0}, "Sm": {"Vzz_1e21_V_per_m2": 0.0}, "Cl": {"Vzz_1e21_V_per_m2": 1.31, "asymmetry": 0.0, "Vzz_axis": "along ⟨100⟩ (along its bonds to K and Sm)", "isotope": "35Cl", "quadrupole_coupling_size_MHz": 2.59, "highest_NQR_line_MHz": 1.3}}}, "ground_state": {"method": "r²SCAN+rVV10", "program": "our DFT code", "energy_above_hull_meV_per_atom": 24, "magnetic_order_without_4f_moments": "none"}, "notes_on_the_results": {"notes": ["Among the atoms of Cl, Vzz lies along 3 different directions.", "By Löwdin's projections, Cl's p orbital along the axis of Vzz holds 1.82 electrons, and the two across it 1.87 each on average. These counts move charge from anions to cations, so they compare only between sites with like neighbours, and to about 0.03 electron. In our tests an imbalance of under 0.2 electron followed the gradient poorly.", "The remaining notes are on the crystal's structure and ground state.", "Another structure of this formula, one from Alexandria in space group P2_1/c, lies 15 meV per atom below the crystal."]}, "run_times": {"this_property": ["Our DFT code, r²SCAN+rVV10 single point with electric field gradients (10 atoms, 5×5×5 k-mesh): 18 s on 4 vCPUs (AMD EPYC).", "Our DFT code, r²SCAN+rVV10 single point (10 atoms, 5×5×5 k-mesh): 15 s on 4 vCPUs (AMD EPYC).", "Together these used 2.2 vCPU-minutes."]}}